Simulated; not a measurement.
{"formula": "Li5VO(PO4)2", "space_group": "Ibam", "property": "Bader charges", "method": {"name": "r²SCAN+U (U = 1 eV on V), with Bader's analysis of the density", "program": "our DFT code", "known_error": "In our tests on over 100 crystals, our DFT code's and VASP's mean charges of an element differed by 0.01 e in the median, and by about 0.3 e at most, in perchlorates, where our DFT code's match a calculation with all the electrons."}, "notes": ["Sites are numbered by element in the order of the structure's list, and are given only where an element's atoms differ by 0.05 e or more.", "A Bader charge is not an oxidation state: in a salt it's usually smaller, and in an alloy it also counts how the atoms share the space.", "Our own script averages the atoms' charges, and gives any maximum of the density on a bond between two like atoms of a non-metal or metalloid to those atoms.", "The remaining notes are on the crystal's structure and ground state.", "In our tests on oxides, the gap in r²SCAN with a U missed measured ones by 0.5 eV on average, and was about as often too wide as too narrow.", "r²SCAN+U can choose the wrong magnetic order, or give one to a crystal that really has none.", "With a U, an order of the d orbitals can distort a crystal far more than it really does."], "caution": "The crystal's structure or ground state is in some doubt; see the notes after the results.", "structure": {"cell": {"a": 9.172, "b": 9.192, "c": 7.879}, "sites": [["Li", "4a", 0, 0, 0.25], ["Li", "8f", 0.2752, 0, 0.25], ["Li", "8g", 0, 0.2758, 0.25], ["V", "4d", 0.5, 0, 0], ["P", "8j", 0.2086, 0.2083, 0], ["O", "4b", 0.5, 0, 0.25], ["O", "8j", 0.1237, 0.6807, 0], ["O", "8j", 0.1855, 0.375, 0], ["O", "16k", 0.141, 0.1411, 0.1599]], "relaxed_in": "r²SCAN+U (U = 1 eV on V)", "starting_structure": "a calculated one from the Materials Project"}, "values": {"mean_charges_e": {"Li": 0.9, "V": 1.96, "P": 3.88, "O": -1.58}, "charges_of_unlike_sites_e": {"O1": -1.43, "O2": -1.56, "O3": -1.57, "O4": -1.63}, "mean_basin_volumes_Å3": {"Li": 3.1, "V": 7.8, "P": 2.7, "O": 15.3}}, "ground_state": {"method": "r²SCAN+U", "program": "our DFT code", "energy_above_hull_meV_per_atom": 50, "magnetic_order": "ferromagnetic", "kind_of_order_is_decided_in_this_method": false}, "notes_on_the_results": {"notes": ["The remaining notes are on the crystal's structure and ground state.", "The crystal's structure is within 0.1 Å of space group I4/mcm.", "The crystal's relaxation began in space group I4/mcm with 34 atoms in the primitive cell, and didn't keep that symmetry.", "The magnetic order is undecided, since the lowest states are too close to rank with confidence."]}, "run_times": {"this_property": ["Our DFT code, r²SCAN+U single point with Bader charges (34 atoms, 108 k-points, spin-polarised): 40 s on 16 vCPUs (AMD EPYC)."]}}